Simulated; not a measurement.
{"formula": "FeHfSbO6", "space_group": "P4_2nm", "property": "magnetic ordering temperature, exchange couplings and magnons", "method": {"name": "r²SCAN+U (U = 2.5 eV on Fe) fit to collinear orders' energies, with a classical Monte Carlo", "program": "The DFT code and UppASD 6.0.2", "known_error": "On oxides and fluorides with a U it was mostly too low, and came within a quarter of the measured ordering temperature for 7 of 9 in our first test but only 1 of 11 in a second, where it gave 0.1 to 2 times the measured one, and it was far too high for a ferromagnetic iodide."}, "notes": ["These values belong to the calculated collinear order, which may well not be the real one, and another order would have others.", "The couplings are from the energies of collinear orders, with the relaxed crystal held. 14 runs were made, in cells of up to 36 atoms. The k-meshes have 24 to 75 points.", "The model leaves out anisotropy, which can hold a collinear order against a small gain.", "The Curie–Weiss temperature is much rougher than an ordering temperature, and can have the wrong sign where couplings compete.", "A coupling's neighbours are the number of such pairs that an atom of its first site has, on average.", "With the same couplings, quantum spins S would have mean-field and Curie–Weiss temperatures (S + 1)/S times as large as these classical ones.", "With a U the couplings and magnons may still be too strong. Classical spins order too low, which can hide that in the temperature.", "The values leave out spin–orbit coupling.", "The remaining notes are on the crystal's structure and ground state.", "In our tests on oxides, the gap in r²SCAN with a U missed measured ones by 0.5 eV on average, and was about as often too wide as too narrow.", "r²SCAN+U can choose the wrong magnetic order, or give one to a crystal that really has none."], "caution": "Some of these results are doubtful; see the notes after them.", "structure": {"cell": {"a": 4.722, "c": 9.38}, "sites": [["Fe", "2a", 0, 0, 0], ["Hf", "2a", 0, 0, 0.3309], ["Sb", "2a", 0, 0, 0.6662], ["O", "4c", 0.1892, 0.1892, 0.8293], ["O", "4c", 0.1957, 0.1957, 0.5063], ["O", "4c", 0.2018, 0.2018, 0.1645]], "relaxed_in": "r²SCAN+U (U = 2.5 eV on Fe)", "starting_structure": "a guess, made by putting other elements into another crystal's structure, and relaxing or resizing it with learned potentials"}, "values": {"neel_temperature_K": null, "mean_field_temperature_K": null, "curie_weiss_temperature_K": -40, "model_keeps_the_order": false, "magnon_bandwidth_meV": null, "mean_spins_with_what_they_induce_μB": {"Fe": 5.0}, "chief_couplings": [{"pair": "Fe–Fe", "distance_Å": 4.72, "neighbours": 4, "spins": "half opposed", "J_meV": 0.05}, {"pair": "Fe–Fe", "distance_Å": 5.76, "neighbours": 4, "spins": "half opposed", "J_meV": -0.55}, {"pair": "Fe–Fe", "distance_Å": 5.76, "neighbours": 4, "spins": "half opposed", "J_meV": -0.11}, {"pair": "Fe–Fe", "distance_Å": 6.68, "neighbours": 2, "spins": "opposed", "J_meV": -3.9}, {"pair": "Fe–Fe", "distance_Å": 9.38, "neighbours": 2, "spins": "parallel", "J_meV": 0.0}]}, "ground_state": {"method": "r²SCAN+U", "program": "dft", "energy_above_hull_meV_per_atom": 25, "magnetic_order": "antiferromagnetic"}, "notes_on_the_results": {"notes": ["They are fitted to E = −Σ J e·e over pairs of unit vectors, so a positive J favours parallel spins. There are 5 couplings, out to 9.4 Å, which take in those of longer bonds. The fit has no separate term for 3 bonds within that reach. The fit misses the energies by 0.00 meV per spin, where those energies span 9.0 meV per spin.", "All of one atom's couplings add up to: Fe +7.80 meV. In such a sum each counts as positive where it favours this order. In the model, parallel spins lie 9.0 meV per spin above this order, with the structure held.", "Cooled in UppASD, the model ends in a spiral or canted state, 0.05 meV per spin below this order. That gain is 1.4% of the cooled state's energy. In that state the Fe–Fe pairs at 5.76 Å that are parallel in this order have a mean cosine of −0.08, and the Fe–Fe pairs at 5.76 Å that are opposed in this order have a mean cosine of −0.08.", "In a classical Monte Carlo (UppASD) the cooled state orders at 2.8 K, against 31 K in mean field. Since that state isn't the collinear order that was calculated, neither of its temperatures is given as a value. In one direction its order has next to no stiffness, since its layers or chains are hardly coupled or since couplings cancel, and a lone layer or chain of such spins never quite orders. So the Monte Carlo's figure is only an estimate: the temperature at which the order spreads across the finite sample that was simulated, or across one of its layers. Whether and where the real crystal orders would depend on its anisotropy and on quantum fluctuations, which are left out."]}, "run_times": {"this_property": ["r²SCAN+U single point, 5 runs (36 atoms, spin-polarised): from 26 s (24 k-points) to 42 s (32 k-points) on 16 vCPUs (AMD EPYC), summing to 2.7 min.", "r²SCAN+U single point, 9 runs (spin-polarised): from 24 s (18 atoms, 75 k-points) to 59 s (36 atoms, 32 k-points) on 4 vCPUs (AMD EPYC), summing to 6.8 min.", "UppASD, classical Heisenberg Monte Carlo temperature scan with the model's ground state (4 spins and 32 couplings per cell, supercells of some thousands of spins): 82 s on 16 vCPUs (AMD EPYC).", "Together these used 92 vCPU-minutes."]}}